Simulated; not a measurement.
{"material": "amorphous SiO₂/largely crystalline HfO₂ with an oxide layer of 50% Al and 50% Ga", "family": "dipole layers between amorphous silica and largely crystalline hafnia", "design": {"dopant": "Ga", "codopant": "Al", "share": 50}, "added_cations_1e14_per_cm2": {"Al": 3.63, "Ga": 3.63}, "method": "Learned potentials made this structure. NEP89 quenched the two films, and PET-MAD relaxed them, and then, with every mass set to 25 u, melted the middle of the stack at 5000 K, held it at 3200 K for 4.5 ps, cooled it to 1400 K in 9 ps and then to 100 K, and relaxed it. r²SCAN at 500 eV (PAW, Γ point, dipole correction) then relaxed it for up to 12 steps, towards 0.12 eV/Å. Atoms tagged 0 stayed where the potentials put them, and those tagged 2 moved as one body. The undoped stacks' and crystalline oxides' values were calculated beforehand in the DFT code, with the same PAW files. A threshold shift is the vacuum step of a blank, which is the same stack with a layer of HfO₂, less this stack's.", "check_against_measurements": "This method missed its check: for six elements, differences between mean shifts were 0.32 V off, where 0.25 was allowed and predicting no change gives 0.44. That supports a large change's direction, and not its size. The other quantities are unchecked. Measured with Al alone, in other stacks: +40 mV for each 10¹⁴/cm² (Suarez-Segovia et al., IEEE Electron Device Letters), and +0.12 V for 0.56 nm of its oxide (Zheng et al., IEEE Transactions on Electron Devices, 2022). No measured shift was compared for Ga.", "limits": "There is no silicon channel, gate metal or fixed charge, and the layer was put at the interface by hand. The potentials have no explicit long-range electrostatics. PET-MAD's energies favour large dipoles more than r²SCAN's do, so it probably exaggerates differences between layers. The slab's free faces can set its gap. The melt's height is fixed by an assumed volume for each oxide, which the added thickness mostly repeats.", "note": "This is one small glass. Its step scatters from glass to glass by 0.6 to 1.2 V, depending on the layer, so only the mean of many is a prediction. A state's shares are as the DFT code divides it among the atoms, and another division would give other shares.", "zero_of_the_shifts": "The blank only adds HfO₂ to HfO₂, which should shift nothing, yet its vacuum step lies 0.26 ± 0.05 V from that of the stack with no layer, for an unknown cause. So the zero of these shifts is unsure by about that much, and those from the blank were mostly more negative than the measured ones.", "threshold_shift_of_all_cells_V": {"mean": 0.173, "standard_error": 0.076, "cells": 128, "mean_from_the_stack_with_no_layer": 0.437}, "r2SCAN": {"vacuum_step_hafnia_less_silica_eV": -2.509, "slab_gap_eV": 3.651, "highest_filled_state_shares": {"O": 0.94, "Si": 0.0, "Hf": 0.01, "Al": 0.0, "Ga": 0.04}, "lowest_empty_state_shares": {"O": 0.4, "Si": 0.0, "Hf": 0.6, "Al": 0.0, "Ga": 0.0}, "threshold_shift_V": 1.113, "largest_force_left_eV_per_angstrom": 0.111, "dopants": {"Al": {"effective_coordination_number": 4.11, "oxygen_bond_angstrom": 1.809, "share_of_its_oxygens_on_Si": 0.14, "share_of_its_oxygens_on_Hf": 0.64}, "Ga": {"effective_coordination_number": 4.01, "oxygen_bond_angstrom": 1.871, "share_of_its_oxygens_on_Si": 0.15, "share_of_its_oxygens_on_Hf": 0.54}}, "Si_O_Si_bridges": 44, "oxygens_on_one_Si": 8, "O_O_bonds": 0}, "structure_from_the_learned_potentials": {"cell_angstrom": [10.5, 10.5, 29.0], "elements": "O O Si O Si O O O O O Si Si O O O O O O O Si O O Si O O O O O Si O O O O Si O Si O Si O O Si O O O Si O O O Si O Si Si Si Si Si O O O O O O O O O Si Si Si Si O Si O Si O O O Hf O O O O O O O Hf Hf O O O O O Hf Hf O O O O O O Hf Hf O O Hf O Hf O O Hf Hf O Hf Hf O O Hf O Hf O O Hf O O O O O O Hf O Hf O O Hf O O O Hf O Hf Hf O O Hf Hf O Al O O O Ga O O O O Ga Al O O O Ga Ga O Al O Al", "tags": "11101100100001111100010011001010101110101001101101000000001100000111111121221212111222211121221111211111122112211222122221212222112211121122211211111111111111111111", "positions_angstrom": [[9.943, 3.476, 17.59], [10.271, 4.576, 9.744], [1.244, 0.681, 9.497], [2.556, 7.418, 8.921], [8.728, 1.502, 12.704], [7.808, 7.99, 13.64], [2.048, 0.667, 8.094], [3.734, 3.728, 6.161], [1.268, 9.633, 10.017], [0.396, 8.59, 7.877], [4.088, 7.032, 8.571], [5.14, 9.681, 7.042], [4.251, 5.845, 7.484], [7.441, 2.131, 13.492], [4.224, 0.666, 11.576], [7.242, 4.717, 12.871], [0.358, 7.188, 10.177], [1.045, 5.247, 11.909], [7.866, 5.01, 7.772], [4.957, 4.532, 6.845], [5.914, 10.472, 8.244], [8.319, 10.405, 9.375], [1.022, 4.642, 8.735], [4.654, 8.32, 7.781], [8.635, 10.414, 13.061], [6.204, 9.358, 10.459], [7.579, 8.41, 8.072], [7.849, 2.363, 8.511], [7.487, 3.102, 14.767], [9.134, 9.117, 6.0], [6.18, 4.047, 15.089], [1.551, 3.405, 7.823], [7.084, 4.397, 10.136], [1.189, 8.236, 9.225], [6.056, 9.948, 12.964], [10.387, 5.793, 10.862], [4.238, 8.45, 11.722], [7.139, 3.821, 8.591], [3.617, 5.871, 11.89], [9.204, 5.132, 5.629], [2.542, 4.785, 11.35], [6.347, 9.361, 5.967], [3.873, 10.435, 6.369], [2.326, 4.868, 9.721], [5.156, 9.808, 11.656], [7.524, 7.031, 5.886], [6.333, 6.593, 11.755], [8.498, 1.838, 11.115], [2.306, 0.413, 6.511], [1.923, 1.496, 10.692], [7.704, 5.474, 6.223], [7.001, 9.549, 9.067], [0.225, 5.644, 6.016], [2.143, 3.384, 6.281], [7.676, 8.526, 6.447], [5.615, 3.677, 8.062], [6.231, 4.824, 5.817], [2.024, 1.841, 5.777], [4.927, 6.676, 9.843], [10.322, 1.409, 9.21], [0.423, 7.21, 5.56], [0.58, 5.734, 7.61], [1.295, 9.807, 5.845], [1.266, 4.502, 5.452], [0.193, 8.676, 6.285], [4.75, 6.934, 11.44], [7.396, 5.33, 11.409], [8.746, 1.437, 9.572], [8.882, 5.997, 11.366], [7.434, 9.554, 13.742], [2.419, 1.453, 13.435], [2.964, 1.699, 11.918], [9.233, 6.809, 21.714], [0.976, 9.108, 15.409], [7.483, 9.561, 23.487], [5.736, 8.272, 23.107], [4.008, 3.002, 19.621], [2.238, 4.289, 21.524], [3.688, 8.31, 19.391], [3.987, 1.879, 23.546], [8.358, 8.528, 18.048], [7.675, 2.154, 16.103], [3.548, 3.188, 16.54], [9.24, 3.03, 23.112], [0.485, 0.445, 22.013], [5.741, 4.28, 21.527], [0.489, 1.879, 23.54], [3.938, 5.645, 15.8], [9.078, 5.8, 17.984], [7.647, 2.916, 19.275], [9.234, 8.273, 23.106], [9.4, 9.731, 19.204], [3.981, 9.563, 23.481], [7.485, 7.121, 23.534], [4.072, 5.496, 19.893], [2.702, 0.088, 17.575], [7.904, 6.251, 15.834], [5.667, 0.074, 17.629], [7.485, 5.69, 22.007], [5.812, 4.052, 19.418], [3.999, 9.536, 15.286], [6.0, 7.599, 19.063], [5.574, 9.461, 19.457], [1.747, 2.454, 18.481], [2.284, 4.18, 19.465], [3.982, 7.123, 23.533], [3.985, 4.318, 23.479], [4.137, 6.75, 18.174], [7.367, 1.462, 17.849], [0.481, 9.564, 23.478], [3.984, 5.692, 22.007], [9.696, 4.99, 16.15], [2.508, 5.374, 17.939], [7.489, 1.877, 23.548], [3.986, 0.445, 22.019], [0.487, 4.32, 23.475], [2.203, 9.658, 19.315], [5.739, 9.531, 21.529], [2.236, 6.811, 21.709], [5.74, 3.027, 23.114], [2.238, 1.559, 21.725], [7.062, 9.918, 15.293], [5.735, 6.805, 21.717], [7.421, 5.432, 19.854], [2.233, 9.535, 21.523], [9.238, 4.284, 21.524], [2.238, 3.031, 23.11], [5.738, 1.556, 21.732], [3.77, 1.795, 18.024], [0.569, 0.213, 19.958], [9.236, 1.56, 21.728], [7.487, 0.442, 22.02], [7.423, 0.049, 19.72], [8.828, 3.987, 14.756], [3.997, 0.327, 19.838], [2.234, 8.275, 23.103], [5.677, 5.263, 17.732], [7.377, 6.878, 17.705], [0.484, 5.694, 22.002], [7.49, 4.317, 23.482], [9.229, 9.534, 21.527], [9.152, 4.374, 19.363], [6.842, 6.333, 14.044], [0.486, 7.124, 23.529], [5.001, 4.214, 16.336], [0.641, 8.624, 18.444], [5.667, 2.694, 17.775], [2.945, 7.73, 16.827], [2.276, 10.289, 15.691], [1.091, 1.34, 15.91], [0.749, 6.24, 16.083], [5.527, 7.831, 16.618], [0.486, 5.064, 19.918], [0.994, 2.304, 14.293], [4.115, 7.531, 15.414], [0.988, 3.948, 15.207], [10.144, 2.09, 13.137], [3.15, 3.348, 11.824], [1.077, 7.908, 16.723], [2.271, 4.874, 16.115], [5.06, 7.105, 14.014], [5.587, 9.592, 16.097], [9.437, 0.844, 17.973], [0.345, 1.924, 17.427]]}, "structure_after_r2SCAN": {"cell_angstrom": [10.5, 10.5, 29.0], "elements": "O O Si O Si O O O O O Si Si O O O O O O O Si O O Si O O O O O Si O O O O Si O Si O Si O O Si O O O Si O O O Si O Si Si Si Si Si O O O O O O O O O Si Si Si Si O Si O Si O O O Hf O O O O O O O Hf Hf O O O O O Hf Hf O O O O O O Hf Hf O O Hf O Hf O O Hf Hf O Hf Hf O O Hf O Hf O O Hf O O O O O O Hf O Hf O O Hf O O O Hf O Hf Hf O O Hf Hf O Al O O O Ga O O O O Ga Al O O O Ga Ga O Al O Al", "tags": "11101100100001111100010011001010101110101001101101000000001100000111111121221212111222211121221111211111122112211222122221212222112211121122211211111111111111111111", "positions_angstrom": [[10.129, 3.305, 17.608], [10.275, 4.562, 9.747], [1.256, 0.671, 9.496], [2.556, 7.418, 8.921], [8.815, 1.391, 12.681], [7.881, 7.88, 13.623], [2.048, 0.667, 8.094], [3.734, 3.728, 6.161], [1.262, 9.629, 10.024], [0.396, 8.59, 7.877], [4.088, 7.032, 8.571], [5.14, 9.681, 7.042], [4.251, 5.845, 7.484], [7.543, 2.007, 13.514], [4.292, 0.624, 11.581], [7.398, 4.64, 12.88], [0.371, 7.18, 10.176], [1.04, 5.221, 11.911], [7.866, 5.01, 7.772], [4.957, 4.532, 6.845], [5.914, 10.472, 8.244], [8.307, 10.416, 9.383], [1.022, 4.642, 8.735], [4.654, 8.32, 7.781], [8.696, 10.293, 12.981], [6.216, 9.317, 10.46], [7.579, 8.41, 8.072], [7.849, 2.363, 8.511], [7.646, 2.943, 14.803], [9.134, 9.117, 6.0], [6.361, 3.902, 15.137], [1.551, 3.405, 7.823], [7.1, 4.356, 10.145], [1.189, 8.236, 9.225], [6.112, 9.858, 12.983], [10.397, 5.79, 10.854], [4.288, 8.391, 11.783], [7.139, 3.821, 8.591], [3.617, 5.83, 11.904], [9.204, 5.132, 5.629], [2.534, 4.751, 11.357], [6.347, 9.361, 5.967], [3.873, 10.435, 6.369], [2.327, 4.852, 9.733], [5.199, 9.749, 11.675], [7.524, 7.031, 5.886], [6.331, 6.474, 11.784], [8.554, 1.818, 11.127], [2.306, 0.413, 6.511], [1.976, 1.462, 10.686], [7.704, 5.474, 6.223], [7.001, 9.549, 9.067], [0.225, 5.644, 6.016], [2.143, 3.384, 6.281], [7.676, 8.526, 6.447], [5.615, 3.677, 8.062], [6.231, 4.824, 5.817], [2.024, 1.841, 5.777], [4.926, 6.675, 9.852], [10.336, 1.404, 9.216], [0.423, 7.21, 5.56], [0.58, 5.734, 7.61], [1.295, 9.807, 5.845], [1.266, 4.502, 5.452], [0.193, 8.676, 6.285], [4.765, 6.873, 11.452], [7.443, 5.272, 11.412], [8.756, 1.44, 9.564], [8.89, 6.006, 11.341], [7.515, 9.449, 13.707], [2.525, 1.356, 13.432], [3.02, 1.652, 11.905], [9.446, 6.595, 21.749], [1.162, 8.922, 15.439], [7.696, 9.348, 23.522], [5.949, 8.059, 23.142], [4.202, 2.815, 19.663], [2.451, 4.075, 21.559], [3.901, 8.116, 19.439], [4.2, 1.665, 23.581], [8.565, 8.363, 18.074], [7.839, 1.982, 16.13], [3.738, 3.02, 16.581], [9.453, 2.816, 23.147], [0.698, 0.231, 22.048], [5.954, 4.067, 21.562], [0.702, 1.665, 23.576], [4.115, 5.491, 15.867], [9.242, 5.613, 17.994], [7.856, 2.739, 19.285], [9.447, 8.06, 23.141], [9.606, 9.561, 19.238], [4.194, 9.349, 23.517], [7.698, 6.907, 23.569], [4.278, 5.3, 19.93], [2.879, -0.084, 17.619], [8.085, 6.114, 15.828], [5.885, -0.136, 17.67], [7.698, 5.476, 22.042], [6.022, 3.856, 19.451], [4.153, 9.385, 15.353], [6.202, 7.41, 19.08], [5.781, 9.268, 19.488], [1.933, 2.282, 18.514], [2.487, 3.998, 19.498], [4.195, 6.909, 23.568], [4.198, 4.104, 23.514], [4.336, 6.56, 18.212], [7.562, 1.274, 17.867], [0.694, 9.35, 23.513], [4.197, 5.478, 22.042], [9.871, 4.83, 16.153], [2.703, 5.186, 17.978], [7.702, 1.663, 23.583], [4.199, 0.231, 22.054], [0.7, 4.106, 23.51], [2.408, 9.452, 19.342], [5.952, 9.318, 21.564], [2.449, 6.598, 21.744], [5.953, 2.813, 23.149], [2.451, 1.345, 21.76], [7.204, 9.791, 15.279], [5.948, 6.592, 21.752], [7.625, 5.232, 19.906], [2.446, 9.321, 21.559], [9.451, 4.07, 21.559], [2.451, 2.817, 23.145], [5.951, 1.342, 21.767], [3.956, 1.619, 18.07], [0.783, 0.014, 19.997], [9.449, 1.346, 21.763], [7.7, 0.228, 22.056], [7.636, -0.142, 19.772], [9.004, 3.802, 14.785], [4.2, 0.132, 19.87], [2.447, 8.061, 23.138], [5.878, 5.067, 17.766], [7.574, 6.727, 17.701], [0.697, 5.48, 22.037], [7.703, 4.104, 23.517], [9.442, 9.321, 21.562], [9.356, 4.199, 19.372], [6.954, 6.22, 14.055], [0.699, 6.91, 23.564], [5.174, 4.059, 16.369], [0.833, 8.431, 18.49], [5.854, 2.482, 17.838], [3.119, 7.565, 16.901], [2.429, 10.133, 15.73], [1.253, 1.175, 15.932], [0.943, 6.058, 16.132], [5.702, 7.664, 16.641], [0.691, 4.877, 19.95], [1.095, 2.142, 14.306], [4.256, 7.385, 15.464], [1.154, 3.774, 15.241], [10.236, 1.924, 13.169], [3.143, 3.314, 11.849], [1.256, 7.731, 16.758], [2.451, 4.686, 16.148], [5.166, 6.97, 14.058], [5.762, 9.423, 16.118], [9.642, 0.677, 18.012], [0.532, 1.762, 17.452]]}, "run_times": ["melt and quench of 2 cells with the learned potential PET-MAD, 64 runs (164 atoms): 2,013 to 5,082 s each on 4 vCPUs (AMD EPYC, Intel Xeon).", "r²SCAN relaxation, 128 runs (164 atoms): 107 to 628 s each on 16 vCPUs (AMD EPYC, Intel Xeon).", "HSE06 single point, 4 runs (164 atoms): 346 to 918 s each on 16 vCPUs (AMD EPYC, Intel Xeon)."]}